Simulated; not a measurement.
{"formula": "ScPd4Zn3", "space_group": "R-3m", "property": "Bader charges", "method": {"name": "r²SCAN, with Bader's analysis of the density", "program": "our DFT code", "known_error": "In our tests on over 100 crystals, our DFT code's and VASP's mean charges of an element differed by 0.01 e in the median, and by about 0.3 e at most, in perchlorates, where our DFT code's match a calculation with all the electrons."}, "notes": ["Sites are numbered by element in the order of the structure's list, and are given only where an element's atoms differ by 0.05 e or more.", "A Bader charge is not an oxidation state: in a salt it's usually smaller, and in an alloy it also counts how the atoms share the space.", "Our own script averages the atoms' charges, and gives any maximum of the density on a bond between two like atoms of a non-metal or metalloid to those atoms.", "Electrons between the atoms, as in an electride, count as an atom's unless the density has a maximum there."], "values": {"mean_charges_e": {"Sc": 1.64, "Pd": -0.69, "Zn": 0.37}, "charges_of_unlike_sites_e": {"Pd1": -0.57, "Pd2": -0.81, "Zn1": 0.46, "Zn2": 0.33}, "mean_basin_volumes_Å3": {"Sc": 9.8, "Pd": 18.2, "Zn": 12.0}}, "structure": {"cell": {"a": 4.385, "c": 21.346}, "sites": [["Sc", "3a", 0, 0, 0], ["Pd", "6c", 0, 0, 0.1275], ["Pd", "6c", 0, 0, 0.3799], ["Zn", "3b", 0, 0, 0.5], ["Zn", "6c", 0, 0, 0.2509]], "relaxed_in": "r²SCAN", "starting_structure": "a calculated one from the Alexandria database"}, "ground_state": {"method": "r²SCAN", "program": "our DFT code", "energy_above_hull_meV_per_atom": 18, "magnetic_order": "none"}, "run_times": {"this_property": ["Our DFT code, r²SCAN single point with Bader charges (8 atoms, 864 k-points): 26 s on 4 vCPUs (AMD EPYC)."]}}